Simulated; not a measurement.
{"formula": "Ce2NSBr2", "space_group": "Pmc2_1", "property": "electric field gradients and quadrupole couplings", "method": {"name": "r²SCAN+rVV10", "program": "dft", "known_error": "In our tests on 74 crystals, none a known magnet or with a U, 83 quadrupole couplings lay typically 10% from the measured ones, but small ones can be far off, and in four salts with nearly degenerate d orbitals Fe's Mössbauer splittings were mostly 1.6 to 3 times too large."}, "notes": ["The gradients are for atoms at rest. Vzz is the tensor's principal value of largest size. A coupling is the size of eQVzz/h, for the isotope's tabulated quadrupole moment Q (Stone, IAEA, INDC(NDS)-0833, 2021). A site's number counts its element's sites in the structure's order.", "Spin–orbit coupling is left out, which can move the gradients at and beside Ce. In our tests it moved some heavy elements' by next to nothing, and Bi's in Bi₂Se₃ by over half.", "The gradients are those of the magnetic state, whose order, uneven filling of the orbitals or slight distortion can give a site a gradient or an asymmetry that the structure's symmetry forbids. Where it makes a site's atoms differ, the largest is given. An NQR line leaves out the hyperfine field of that order, which would split it.", "The remaining notes are on the crystal's structure and ground state.", "r²SCAN leaves the 4f electron of trivalent Ce at the Fermi level, which can make an insulator a metal. A partly filled 4f shell has several states in r²SCAN, and a calculation can end in one that is up to 0.1 eV per atom above the lowest.", "Beside the open 4f shell of trivalent Ce, Eu or Yb, the gap in r²SCAN+rVV10 usually opens at the 4f levels, and was 4 to 8 times too narrow in our tests on five oxides.", "r²SCAN+rVV10 can choose the wrong magnetic order, or give one to a crystal that really has none."], "caution": "Some of these results are doubtful; see the notes after them.", "values": {"sites": {"Ce1": {"Vzz_1e21_V_per_m2": null}, "Ce2": {"Vzz_1e21_V_per_m2": null}, "N": {"Vzz_1e21_V_per_m2": -1.17, "asymmetry": 1.0, "isotope": "14N", "quadrupole_coupling_size_MHz": 0.576, "highest_NQR_line_MHz": 0.576}, "S": {"Vzz_1e21_V_per_m2": 1.29, "asymmetry": 0.35, "isotope": "33S", "quadrupole_coupling_size_MHz": 2.17, "highest_NQR_line_MHz": 1.11}, "Br1": {"Vzz_1e21_V_per_m2": -3.22, "asymmetry": 0.62, "Vzz_axis": "at 88° to its shortest bond (to Ce)", "isotope": "79Br", "quadrupole_coupling_size_MHz": 24.1, "highest_NQR_line_MHz": 12.8}, "Br2": {"Vzz_1e21_V_per_m2": 6.02, "asymmetry": 0.2, "Vzz_axis": "at 60° to its shortest bond (to Ce)", "isotope": "79Br", "quadrupole_coupling_size_MHz": 44.9, "highest_NQR_line_MHz": 22.6}}}, "structure": {"cell": {"a": 3.967, "b": 10.654, "c": 7.211}, "sites": [["Ce", "2a", 0, 0.0735, 0], ["Ce", "2b", 0.5, 0.2274, 0.4011], ["N", "2a", 0, 0.1369, 0.3363], ["S", "2b", 0.5, 0.0625, 0.6959], ["Br", "2a", 0, 0.3995, 0.5678], ["Br", "2b", 0.5, 0.2961, 0.0134]], "relaxed_in": "r²SCAN+rVV10", "starting_structure": "a calculated one from the Alexandria database"}, "ground_state": {"method": "r²SCAN+rVV10", "program": "dft", "energy_above_hull_meV_per_atom": 112, "magnetic_order": "antiferromagnetic"}, "notes_on_the_results": {"notes": ["In 10²¹ V/m², Vzz comes out as −14.6 (asymmetry 0.24) at Ce1 and −22.8 (asymmetry 0.20) at Ce2. That isn't given as a value, since the f shell may be partly filled, and this calculation can't be relied on for which of its orbitals are filled.", "By Löwdin's projections, Br1's p orbital along the axis of Vzz holds 1.84 electrons, and the two across it 1.76 each on average; Br2's p orbital along the axis of Vzz holds 1.73 electrons, and the two across it 1.78 each on average. These counts move charge from anions to cations, so they compare only between sites with like neighbours, and to about 0.03 electron. In our tests an imbalance of under 0.2 electron followed the gradient poorly.", "Where the asymmetry is near 1, Vzz's sign and axis say little."]}, "run_times": {"this_property": ["r²SCAN+rVV10 single point with electric field gradients, 2 runs (24 atoms, spin-polarised): 5.4 min (160 k-points) and 27 min (324 k-points) on 16 vCPUs.", "r²SCAN+rVV10 single point (24 atoms, 160 k-points, spin-polarised): 7.5 min on 16 vCPUs (AMD EPYC).", "Together these used 11 vCPU-hours."]}}